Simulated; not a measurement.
{"formula": "SrRhF6", "space_group": "Fm-3m", "property": "magnetic ground state among collinear orders", "method": {"name": "r²SCAN", "program": "dft", "known_error": "On insulators without a U in our tests, it told rightly whether a magnet has a net moment or is an antiferromagnet in 124 of 135, missed measured ordered moments by 0.4 μB on average, and gave an order to 9 of 22 that really have none. Its competing phases and elements may have used any of our builds. Put on one zero, their energies agreed within 0.13 meV per atom in nine of ten, but about one magnetic run in fifty ended in another state."}, "notes": ["The moments are spins alone, and a site's is that within a sphere whose radius is about 0.4 of its atom's shortest bond. That holds only a third to three quarters of a 4d or 5d ion's spin."], "caution": "Some of these results are doubtful; see the notes after them.", "structure": {"cell": {"a": 8.626}, "sites": [["Sr", "4a", 0, 0, 0], ["Rh", "4b", 0.5, 0.5, 0.5], ["F", "24e", 0.2784, 0, 0]], "relaxed_in": "r²SCAN", "starting_structure": "a calculated one from the Alexandria database"}, "values": {"magnetic_order": "antiferromagnetic", "kind_of_order_is_decided_in_this_method": true, "net_moment_μB_per_formula_unit": 0.0, "site_moments_μB": {"Rh": [0.59, -0.59], "F": [0.06, -0.06, 0.0]}, "list_of_orders_from_another_structure_or_filling": [{"order": "the ground state's order (spins opposed in 2/3 of the Rh–Rh pairs at 6.10 Å)", "energy_meV_per_magnetic_atom": -1.4}, {"order": "parallel spins", "energy_meV_per_magnetic_atom": 0}]}, "ground_state": {"method": "r²SCAN", "program": "dft", "energy_above_hull_meV_per_atom": 53}, "notes_on_the_results": {"notes": ["By their coarse meshes of k-points, the list's energies can be several meV off.", "The runs in the list of orders had another structure, spin state or filling of the orbitals than the ground state, so their energies don't measure the coupling of its spins.", "The crystal lies 53 meV per atom above another structure of this formula, one built by analogy with a form of BaIrF₆, in space group R-3.", "Another structure of this formula, one from the Materials Project in space group R-3m, lies 47 meV per atom below the crystal.", "Spins are opposed in 2/3 of the Rh–Rh pairs at 6.10 Å and in none at 8.63 Å. The spins form alternating (100) layers, 4.3 Å apart. With its spins parallel, the net moment is 1.00 μB per formula unit, which counts the spin outside the spheres too.", "This is the lowest state found from 12 collinear starts. The list's distances and energies, per Rh, are from rougher runs with fewer k-points, on one structure close to the final one. With the two compared states relaxed and with the full k-points, this state lies 1.4 meV per Rh below parallel spins.", "Parallel spins gain 128 meV per Rh on leaving the crystal's symmetry, under which the electrons share a degenerate level's orbitals equally. That comes from filling some of those orbitals rather than others, together with the distortion, and mostly from the filling if the atoms hardly move. The comparison of the orders allows for it.", "A distortion to a lower symmetry shifts atoms by up to 0.04 Å, which is averaged out in the structure that is given. Before that averaging, Rh has 6 F (4 at 1.90 and 2 at 1.94 Å).", "Without a U, the gap in r²SCAN of a compound with moments on an open d shell can be several times too narrow.", "The ground state leaves out spin–orbit coupling, which is strong on Rh, and can change or remove the moments, and with them the order and any gap."]}}